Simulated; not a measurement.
{"formula": "Sr3P3N7", "space_group": "P2/c", "property": "effective masses", "method": {"name": "r²SCAN without spin–orbit coupling or phonons, as the bare bands' conductivity masses, averaged over each edge's carriers at 300 K", "program": "The DFT code and BoltzTraP2 26.3.1", "known_error": "In our tests against HSE06 with spin–orbit coupling, r²SCAN's mean masses were 8% off for the electrons of 12 semiconductors and 13% off for the holes of nine, which were mostly too light."}, "notes": ["A carrier's mass is the harmonic mean over directions.", "The distance to the next band is the least at one k-point, among the states within 0.1 eV of the edge.", "Coordinates of k are in the reciprocal axes of the conventional cell.", "The remaining notes are on the crystal's structure and ground state.", "The gap in r²SCAN is typically 20 to 30% too narrow, by our tests."], "structure": {"cell": {"a": 6.897, "b": 7.439, "c": 7.09, "beta": 104.86}, "sites": [["Sr", "2e", 0, 0.0387, 0.25], ["Sr", "4g", 0.2371, 0.3964, 0.9497], ["P", "2f", 0.5, 0.1313, 0.25], ["P", "4g", 0.3257, 0.2068, 0.5754], ["N", "2f", 0.5, 0.7004, 0.25], ["N", "4g", 0.1094, 0.283, 0.5694], ["N", "4g", 0.3267, 0.014, 0.0996], ["N", "4g", 0.3826, 0.2669, 0.3667]], "relaxed_in": "r²SCAN", "starting_structure": "a calculated one from the Open Quantum Materials Database"}, "values": {"electron_mass_mₑ": 1.9, "electron_masses_by_direction_mₑ": {"at 7° from the normal to the ab plane": 1.5, "along b": 1.9, "at 7° from a": 2.3}, "electron_density_of_states_mass_mₑ": 2.0, "effective_density_of_conduction_states_at_300_K_per_cm3": 7e+19, "conduction_bottom_at": "zone-boundary point k = (0.5, 0.5, 0)", "distance_to_the_next_conduction_band_eV": 0.09, "hole_mass_mₑ": 1.7, "hole_masses_by_direction_mₑ": {"at 8° from c": 0.97, "at 8° from the normal to the bc plane": 1.4, "along b": 16}, "hole_density_of_states_mass_mₑ": 3.8, "effective_density_of_valence_states_at_300_K_per_cm3": 1.9e+20, "valence_top_at": "near k = (0.09, 0.47, −0.46)", "distance_to_the_next_valence_band_eV": 0.0}, "ground_state": {"method": "r²SCAN", "program": "dft", "energy_above_hull_meV_per_atom": 0, "magnetic_order": "none"}, "run_times": {"this_property": ["r²SCAN single point with band energies, 6 runs (26 atoms, 30 k-points): from 16 s (bands at 50 k-points) to 32 s (bands at 320 k-points) on 16 vCPUs (AMD EPYC), summing to 2.4 min.", "r²SCAN single point with band energies (26 atoms, 30 k-points, bands at 1 k-point): 24 s on 4 vCPUs (AMD EPYC).", "BoltzTraP2, band interpolation and Boltzmann transport (26 atoms, 5 bands, 767 irreducible k-points): 30 s on 4 vCPUs (AMD EPYC).", "Together these used 42 vCPU-minutes."]}}